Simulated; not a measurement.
{"series": "Ions by the loss of Cl from ZrCl2X2, in the gas", "what_changes": "the ligand X", "about": "These values are gathered from the members' own records, and the series may have further members that aren't given here. A pair of members is compared in the methods that have both. The methods disagree on it if two put it in opposite orders, each by more than any stated margin, and it's otherwise too close to tell if one is within that margin. Signs are counted likewise. A percentage is null where the mean size is within the margin. Agreement between methods doesn't show that they're right.", "quantities": [{"quantity": "the threshold at 0 K of dissociative attachment, with the electron on what is lost, in eV", "methods_and_checks": ["A threshold is the least energy that an electron has to bring for the parts at rest, with no barrier or resonance calculated, and a negative one means that the step gives out energy. Single points in PySCF, in a triple-zeta basis with diffuse functions (quadruple zeta for CCSD(T)), on ωB97X-D3(BJ) structures, with a shared spin–orbit shift and, unless the value is vertical, zero-point energy. A member may never have been made. Each ion has the lowest form that any start reached. Other isomers weren't searched for, and may lie lower. Thresholds of attachment aren't checked against measurements."], "members": [{"member": "e⁻ + ZrCp2Cl2 → ZrCp2Cl + Cl⁻ (X = Cp)", "ωB97M-V": 0.78, "PBE0-D3(BJ)": 0.8, "r²SCAN-D4": 0.8, "B2GP-PLYP-D3(BJ)": 0.95}, {"member": "e⁻ + ZrH2Cl2 → ZrH2Cl + Cl⁻ (X = H)", "note": "ZrH2Cl keeps 1 imaginary mode, of up to 67i cm⁻¹, which pushing the atoms that way didn't remove.", "ωB97M-V": 1.61, "PBE0-D3(BJ)": 1.65, "r²SCAN-D4": 1.67, "B2GP-PLYP-D3(BJ)": 1.73, "CCSD(T)": 1.7}, {"member": "e⁻ + ZrF2Cl2 → ZrF2Cl + Cl⁻ (X = F)", "ωB97M-V": 1.41, "PBE0-D3(BJ)": 1.45, "r²SCAN-D4": 1.48, "B2GP-PLYP-D3(BJ)": 1.52, "CCSD(T)": 1.48}, {"member": "e⁻ + ZrCl2Br2 → ZrClBr2 + Cl⁻ (X = Br)", "ωB97M-V": 1.25, "PBE0-D3(BJ)": 1.33, "r²SCAN-D4": 1.36, "B2GP-PLYP-D3(BJ)": 1.43, "CCSD(T)": 1.35}, {"member": "e⁻ + ZrCl2(NH2)2 → ZrCl(NH2)2 + Cl⁻ (X = NH2, amido)", "ωB97M-V": 1.51, "PBE0-D3(BJ)": 1.52, "r²SCAN-D4": 1.52, "B2GP-PLYP-D3(BJ)": 1.62, "CCSD(T)": 1.56}, {"member": "e⁻ + ZrCl2(NMe2)2 → ZrCl(NMe2)2 + Cl⁻ (X = NMe2, dimethylamido)", "ωB97M-V": 1.65, "PBE0-D3(BJ)": 1.63, "r²SCAN-D4": 1.63, "B2GP-PLYP-D3(BJ)": 1.77}, {"member": "e⁻ + ZrCl2(OH)2 → ZrCl(OH)2 + Cl⁻ (X = OH, hydroxo)", "ωB97M-V": 1.46, "PBE0-D3(BJ)": 1.49, "r²SCAN-D4": 1.5, "B2GP-PLYP-D3(BJ)": 1.57, "CCSD(T)": 1.52}, {"member": "e⁻ + ZrCl2(OMe)2 → ZrCl(OMe)2 + Cl⁻ (X = OMe, methoxo)", "ωB97M-V": 1.5, "PBE0-D3(BJ)": 1.53, "r²SCAN-D4": 1.53, "B2GP-PLYP-D3(BJ)": 1.62, "CCSD(T)": 1.57}], "agreement": {"margin": 0.05, "all methods": {"on_each_member's_sign": {"agree": 8, "disagree": 0}, "on_each_pair's_order": {"agree": 21, "disagree": 0, "too_close_to_tell": 7}}, "PBE0-D3(BJ) against ωB97M-V": {"on_each_member's_sign": {"agree": 8, "disagree": 0}, "on_each_pair's_order": {"agree": 23, "disagree": 0, "too_close_to_tell": 5}, "mean_difference": 0.0287, "mean_absolute_difference_as_percent_of_the_mean_size": 2.4, "mean_absolute_difference_in_changes_between_members_as_percent_of_their_mean_size": 11.1}, "r²SCAN-D4 against ωB97M-V": {"on_each_member's_sign": {"agree": 8, "disagree": 0}, "on_each_pair's_order": {"agree": 21, "disagree": 0, "too_close_to_tell": 7}, "mean_difference": 0.04, "mean_absolute_difference_as_percent_of_the_mean_size": 3.2, "mean_absolute_difference_in_changes_between_members_as_percent_of_their_mean_size": 16.3}, "B2GP-PLYP-D3(BJ) against ωB97M-V": {"on_each_member's_sign": {"agree": 8, "disagree": 0}, "on_each_pair's_order": {"agree": 23, "disagree": 0, "too_close_to_tell": 5}, "mean_difference": 0.13, "mean_absolute_difference_as_percent_of_the_mean_size": 9.3, "mean_absolute_difference_in_changes_between_members_as_percent_of_their_mean_size": 10.0}, "CCSD(T) against ωB97M-V": {"on_each_member's_sign": {"agree": 6, "disagree": 0}, "on_each_pair's_order": {"agree": 11, "disagree": 0, "too_close_to_tell": 4}, "mean_difference": 0.0733, "mean_absolute_difference_as_percent_of_the_mean_size": 5.0, "mean_absolute_difference_in_changes_between_members_as_percent_of_their_mean_size": 15.9}}}, {"quantity": "the threshold at 0 K of dissociative ionisation, in eV", "methods_and_checks": ["A threshold is the least energy that an electron has to bring for the parts at rest, with no barrier or resonance calculated, and a negative one means that the step gives out energy. Single points in PySCF, in a triple-zeta basis with diffuse functions (quadruple zeta for CCSD(T)), on ωB97X-D3(BJ) structures, with a shared spin–orbit shift and, unless the value is vertical, zero-point energy. A member may never have been made. Each ion has the lowest form that any start reached. Other isomers weren't searched for, and may lie lower. The check that follows covers only the members that are marked as within it. On 16 measured thresholds of dissociative ionisation (of halomethanes, three hydrides and three carbonyls), ωB97M-V is off by a mean of 0.25 eV (2.1%), which passes the limit of 3% that was set beforehand, as do its trends."], "members": [{"member": "e⁻ + ZrCp2Cl2 → ZrCp2Cl⁺ + Cl + 2 e⁻ (X = Cp)", "ωB97M-V": 10.47, "PBE0-D3(BJ)": 10.4, "r²SCAN-D4": 10.52, "B2GP-PLYP-D3(BJ)": 10.5}, {"member": "e⁻ + ZrH2Cl2 → ZrH2Cl⁺ + Cl + 2 e⁻ (X = H)", "ωB97M-V": 12.69, "PBE0-D3(BJ)": 12.65, "r²SCAN-D4": 12.73, "B2GP-PLYP-D3(BJ)": 12.73, "CCSD(T)": 12.71}, {"member": "e⁻ + ZrF2Cl2 → ZrF2Cl⁺ + Cl + 2 e⁻ (X = F)", "ωB97M-V": 12.9, "PBE0-D3(BJ)": 12.87, "r²SCAN-D4": 12.9, "B2GP-PLYP-D3(BJ)": 12.96, "CCSD(T)": 12.95}, {"member": "e⁻ + ZrCl2Br2 → ZrClBr2⁺ + Cl + 2 e⁻ (X = Br)", "ωB97M-V": 12.63, "PBE0-D3(BJ)": 12.54, "r²SCAN-D4": 12.58, "B2GP-PLYP-D3(BJ)": 12.61, "CCSD(T)": 12.63}, {"member": "e⁻ + ZrCl2(NH2)2 → ZrCl(NH2)2⁺ + Cl + 2 e⁻ (X = NH2, amido)", "ωB97M-V": 11.52, "PBE0-D3(BJ)": 11.45, "r²SCAN-D4": 11.5, "B2GP-PLYP-D3(BJ)": 11.54, "CCSD(T)": 11.56}, {"member": "e⁻ + ZrCl2(NMe2)2 → ZrCl(NMe2)2⁺ + Cl + 2 e⁻ (X = NMe2, dimethylamido)", "ωB97M-V": 11.17, "PBE0-D3(BJ)": 11.06, "r²SCAN-D4": 11.14, "B2GP-PLYP-D3(BJ)": 11.14}, {"member": "e⁻ + ZrCl2(OH)2 → ZrCl(OH)2⁺ + Cl + 2 e⁻ (X = OH, hydroxo)", "ωB97M-V": 11.92, "PBE0-D3(BJ)": 11.86, "r²SCAN-D4": 11.91, "B2GP-PLYP-D3(BJ)": 11.95, "CCSD(T)": 11.96}, {"member": "e⁻ + ZrCl2(OMe)2 → ZrCl(OMe)2⁺ + Cl + 2 e⁻ (X = OMe, methoxo)", "ωB97M-V": 11.57, "PBE0-D3(BJ)": 11.51, "r²SCAN-D4": 11.54, "B2GP-PLYP-D3(BJ)": 11.55, "CCSD(T)": 11.58}], "agreement": {"margin": 0.05, "all methods": {"on_each_member's_sign": {"agree": 8, "disagree": 0}, "on_each_pair's_order": {"agree": 27, "disagree": 0, "too_close_to_tell": 1}}, "PBE0-D3(BJ) against ωB97M-V": {"on_each_member's_sign": {"agree": 8, "disagree": 0}, "on_each_pair's_order": {"agree": 27, "disagree": 0, "too_close_to_tell": 1}, "mean_difference": -0.0663, "mean_absolute_difference_as_percent_of_the_mean_size": 0.6, "mean_absolute_difference_in_changes_between_members_as_percent_of_their_mean_size": 3.0}, "r²SCAN-D4 against ωB97M-V": {"on_each_member's_sign": {"agree": 8, "disagree": 0}, "on_each_pair's_order": {"agree": 27, "disagree": 0, "too_close_to_tell": 1}, "mean_difference": -0.00625, "mean_absolute_difference_as_percent_of_the_mean_size": 0.2, "mean_absolute_difference_in_changes_between_members_as_percent_of_their_mean_size": 4.1}, "B2GP-PLYP-D3(BJ) against ωB97M-V": {"on_each_member's_sign": {"agree": 8, "disagree": 0}, "on_each_pair's_order": {"agree": 27, "disagree": 0, "too_close_to_tell": 1}, "mean_difference": 0.0137, "mean_absolute_difference_as_percent_of_the_mean_size": 0.3, "mean_absolute_difference_in_changes_between_members_as_percent_of_their_mean_size": 3.9}, "CCSD(T) against ωB97M-V": {"on_each_member's_sign": {"agree": 6, "disagree": 0}, "on_each_pair's_order": {"agree": 14, "disagree": 0, "too_close_to_tell": 1}, "mean_difference": 0.0267, "mean_absolute_difference_as_percent_of_the_mean_size": 0.2, "mean_absolute_difference_in_changes_between_members_as_percent_of_their_mean_size": 3.3}}}, {"quantity": "the threshold at 0 K of dissociative attachment, with the electron on what remains, in eV", "methods_and_checks": ["A threshold is the least energy that an electron has to bring for the parts at rest, with no barrier or resonance calculated, and a negative one means that the step gives out energy. Single points in PySCF, in a triple-zeta basis with diffuse functions (quadruple zeta for CCSD(T)), on ωB97X-D3(BJ) structures, with a shared spin–orbit shift and, unless the value is vertical, zero-point energy. A member may never have been made. Each ion has the lowest form that any start reached. Other isomers weren't searched for, and may lie lower. Thresholds of attachment aren't checked against measurements."], "members": [{"member": "e⁻ + ZrCp2Cl2 → ZrCp2Cl⁻ + Cl (X = Cp)", "note": "The methods disagree on the spin of ZrCp2Cl⁻: the triplet is lower in PBE0-D3(BJ) and r²SCAN-D4, by up to 0.03 eV. The relaxed ZrCp2Cl⁻ is taken as the singlet in every method.", "ωB97M-V": 3.88, "PBE0-D3(BJ)": 3.87, "r²SCAN-D4": 3.89, "B2GP-PLYP-D3(BJ)": 3.91}, {"member": "e⁻ + ZrH2Cl2 → ZrH2Cl⁻ + Cl (X = H)", "note": "The singlet of ZrH2Cl⁻ lies too close to its triplet to be sure of its spin.", "ωB97M-V": 4.13, "PBE0-D3(BJ)": 4.06, "r²SCAN-D4": 4.1, "B2GP-PLYP-D3(BJ)": 4.26, "CCSD(T)": 4.19}, {"member": "e⁻ + ZrF2Cl2 → ZrF2Cl⁻ + Cl (X = F)", "ωB97M-V": 3.85, "PBE0-D3(BJ)": 3.96, "r²SCAN-D4": 4.12, "B2GP-PLYP-D3(BJ)": 3.89, "CCSD(T)": 3.76}, {"member": "e⁻ + ZrCl2Br2 → ZrClBr2⁻ + Cl (X = Br)", "note": "The singlet of ZrClBr2⁻ lies too close to its triplet to be sure of its spin.", "ωB97M-V": 3.34, "PBE0-D3(BJ)": 3.38, "r²SCAN-D4": 3.5, "B2GP-PLYP-D3(BJ)": 3.56, "CCSD(T)": 3.44}, {"member": "e⁻ + ZrCl2(NH2)2 → ZrCl(NH2)2⁻ + Cl (X = NH2, amido)", "ωB97M-V": 4.63, "PBE0-D3(BJ)": 4.69, "r²SCAN-D4": 4.79, "B2GP-PLYP-D3(BJ)": 4.6, "CCSD(T)": 4.44}, {"member": "e⁻ + ZrCl2(NMe2)2 → ZrCl(NMe2)2⁻ + Cl (X = NMe2, dimethylamido)", "ωB97M-V": 4.83, "PBE0-D3(BJ)": 4.87, "r²SCAN-D4": 4.94, "B2GP-PLYP-D3(BJ)": 4.87}, {"member": "e⁻ + ZrCl2(OH)2 → ZrCl(OH)2⁻ + Cl (X = OH, hydroxo)", "ωB97M-V": 4.45, "PBE0-D3(BJ)": 4.48, "r²SCAN-D4": 4.58, "B2GP-PLYP-D3(BJ)": 4.45, "CCSD(T)": 4.32}, {"member": "e⁻ + ZrCl2(OMe)2 → ZrCl(OMe)2⁻ + Cl (X = OMe, methoxo)", "ωB97M-V": 4.52, "PBE0-D3(BJ)": 4.58, "r²SCAN-D4": 4.68, "B2GP-PLYP-D3(BJ)": 4.55, "CCSD(T)": 4.41}], "agreement": {"margin": 0.05, "all methods": {"on_each_member's_sign": {"agree": 8, "disagree": 0}, "on_each_pair's_order": {"agree": 25, "disagree": 0, "too_close_to_tell": 3}}, "PBE0-D3(BJ) against ωB97M-V": {"on_each_member's_sign": {"agree": 8, "disagree": 0}, "on_each_pair's_order": {"agree": 27, "disagree": 0, "too_close_to_tell": 1}, "mean_difference": 0.0325, "mean_absolute_difference_as_percent_of_the_mean_size": 1.2, "mean_absolute_difference_in_changes_between_members_as_percent_of_their_mean_size": 10.3}, "r²SCAN-D4 against ωB97M-V": {"on_each_member's_sign": {"agree": 8, "disagree": 0}, "on_each_pair's_order": {"agree": 26, "disagree": 0, "too_close_to_tell": 2}, "mean_difference": 0.121, "mean_absolute_difference_as_percent_of_the_mean_size": 3.1, "mean_absolute_difference_in_changes_between_members_as_percent_of_their_mean_size": 18.3}, "B2GP-PLYP-D3(BJ) against ωB97M-V": {"on_each_member's_sign": {"agree": 8, "disagree": 0}, "on_each_pair's_order": {"agree": 26, "disagree": 0, "too_close_to_tell": 2}, "mean_difference": 0.0575, "mean_absolute_difference_as_percent_of_the_mean_size": 1.5, "mean_absolute_difference_in_changes_between_members_as_percent_of_their_mean_size": 14.7}, "CCSD(T) against ωB97M-V": {"on_each_member's_sign": {"agree": 6, "disagree": 0}, "on_each_pair's_order": {"agree": 14, "disagree": 0, "too_close_to_tell": 1}, "mean_difference": -0.06, "mean_absolute_difference_as_percent_of_the_mean_size": 2.7, "mean_absolute_difference_in_changes_between_members_as_percent_of_their_mean_size": 23.2}}}]}